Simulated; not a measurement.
{"formula": "KB21H18", "space_group": "C2", "property": "piezoelectric response", "method": {"name": "r²SCAN, from the Berry phases and stresses of strained cells, the Born charges and the vibrations at Γ, at 0 K", "program": "dft", "known_error": "In our tests of r²SCAN on three crystals like wurtzite, d₃₃ was 2 to 20% from the measured one, and a soft crystal's coefficients, or those whose electrons' and atoms' parts largely cancel, can be much further off."}, "notes": ["The H nuclei's zero-point motion is left out, and can change the response greatly where a hydrogen bond is short or a group of atoms turns easily.", "The coefficients are the independent ones of one domain, in Voigt's notation, with x along a and y in the plane of a and b. e is for a held strain, and d for a free crystal. Both change sign in the inverted crystal.", "The remaining notes are on the crystal's structure and ground state.", "The gap in r²SCAN is typically 20 to 30% too narrow, by our tests."], "caution": "Some of these results are doubtful; see the notes after them.", "values": {"largest_longitudinal_e_C_per_m2": 0.06, "largest_longitudinal_d_pC_per_N": null, "largest_shear_d_pC_per_N": null, "size_of_hydrostatic_d_pC_per_N": null, "largest_longitudinal_g_mV_m_per_N": null, "largest_thickness_coupling_k2_percent": null, "largest_shear_thickness_coupling_k2_percent": null, "largest_clamped_film_e31f_C_per_m2": 0.05, "largest_harvesting_figure_GPa": 0.07, "e_C_per_m2": {"e14": -0.01, "e16": -0.04, "e21": -0.04, "e22": -0.04, "e23": -0.01, "e25": 0.03, "e34": -0.03, "e36": 0.0}, "d_pC_per_N": null, "elastic_constants_GPa": {"C11": 16.5, "C12": 4.2, "C13": 6.7, "C22": 17.4, "C23": 4.6, "C33": 24.3, "C44": 3.2, "C55": 2.9, "C66": 5.2, "C15": 0.3, "C25": 0.8, "C35": 2.4, "C46": 1.5}}, "structure": {"cell": {"a": 12.555, "b": 7.132, "c": 16.903, "beta": 95.56}, "sites": [["K", "2a", 0, -0.03, 0], ["K", "2b", 0, 0.2034, 0.5], ["B", "4c", 0.0197, 0.7564, 0.7096], ["B", "4c", 0.0359, 0.7834, 0.6093], ["B", "4c", 0.0477, 0.5541, 0.6532], ["B", "4c", 0.0717, 0.6978, 0.8393], ["B", "4c", 0.0984, 0.9474, 0.6796], ["B", "4c", 0.1187, 0.5752, 0.75], ["B", "4c", 0.1231, 0.465, 0.8456], ["B", "4c", 0.1332, 0.6286, 0.5805], ["B", "4c", 0.1513, 0.8218, 0.7663], ["B", "4c", 0.1606, 0.6372, 0.9205], ["B", "4c", 0.1632, 0.0997, 0.1755], ["B", "4c", 0.164, 0.8659, 0.5963], ["B", "4c", 0.1764, 0.8574, 0.8714], ["B", "4c", 0.1863, 0.494, 0.6608], ["B", "4c", 0.2087, 0.3362, 0.1821], ["B", "4c", 0.2104, 0.218, 0.0921], ["B", "4c", 0.2363, 0.4323, 0.791], ["B", "4c", 0.2382, 0.8984, 0.6876], ["B", "4c", 0.2402, 0.1916, 0.3678], ["B", "4c", 0.2425, 0.9818, 0.108], ["B", "4c", 0.2478, 0.1609, 0.2632], ["H", "4c", 0.0192, 0.4369, 0.3597], ["H", "4c", 0.018, 0.7298, 0.15], ["H", "4c", 0.0425, 0.8267, 0.4316], ["H", "4c", 0.0656, 0.7806, 0.2692], ["H", "4c", 0.067, 0.1039, 0.6845], ["H", "4c", 0.0658, 0.3371, 0.8565], ["H", "4c", 0.071, 0.0657, 0.1788], ["H", "4c", 0.1246, 0.629, 0.983], ["H", "4c", 0.1292, 0.5558, 0.5168], ["H", "4c", 0.1576, 0.005, 0.9], ["H", "4c", 0.1495, 0.2735, 0.0388], ["H", "4c", 0.1489, 0.4618, 0.1866], ["H", "4c", 0.1575, 0.1683, 0.3954], ["H", "4c", 0.1835, 0.9703, 0.5445], ["H", "4c", 0.2057, 0.8576, 0.0672], ["H", "4c", 0.1979, 0.5192, 0.3059], ["H", "4c", 0.2153, 0.3404, 0.6489], ["H", "4c", 0.2415, 0.7826, 0.2313]], "relaxed_in": "r²SCAN", "starting_structure": "a measured one from the Crystallography Open Database"}, "ground_state": {"method": "r²SCAN", "program": "dft", "energy_above_hull_meV_per_atom": 0, "magnetic_order": "none"}, "notes_on_the_results": {"notes": ["Strain coefficients, for a free crystal, as calculated but too unsure to count: d₁₄ = 1.4, d₁₆ = −7.9, d₂₁ = −1.7, d₂₂ = −2.1, d₂₃ = −0.7, d₂₅ = 11.5, d₃₄ = −11.6 and d₃₆ = 3.8 pC/N.", "The longitudinal e is largest in size along (x, y, z) = (−0.68, −0.68, 0.30), at +0.06 C/m². Of that, 0.00 comes from the electrons with the atoms held, and +0.06 from the atoms' shifts.", "The coupling k² of a plate's longitudinal thickness vibration is too unsure to count as a result, since a strain or a vibration is so soft that a small error in its stiffness would change it by more than a quarter. A shear thickness vibration's k² is too unsure to count as a result, since a small error in the forces would change it by more than a quarter.", "In a film that its substrate holds in the plane, the transverse coefficient e₃₁,f, which is the charge on its faces for a stretch in the plane, is up to 0.05 C/m² in size, with the film's normal along b. With that normal, e₃₁,f is −0.05 C/m² for a stretch along (x, y, z) = (0.84, 0.00, −0.55), against +0.02 for one across that. Of the −0.05, 0.00 comes from the electrons with the atoms held, and −0.05 from the atoms' shifts, to which the vibration at 68 cm⁻¹ (81% K and 17% B, by kinetic energy) gives −0.04. The harvesting figure e₃₁,f²/ε is up to 0.07 GPa, with the normal along b, where the film's relative permittivity is 4.4.", "The strain coefficients d are too unsure to count one by one, since together they would change by more than a quarter with C₁₁, C₂₂, … C₆₆ each 1 GPa stiffer and the vibrations stiffer by their likely error. Most of that change comes from the vibrations, the lowest of which is at 34 cm⁻¹. So stiffened, the largest longitudinal d would be 2.9 pC/N, a plate's largest voltage coefficient g would be 82.3 mV m/N and the largest shear coefficient would be 4.5 pC/N. The hydrostatic coefficient is too unsure to count as a result, since a small error in the forces would change it by more than a quarter. The least principal strain coefficient for a field along the polar axis is too unsure to count as a result, since a small error in the forces would change it by more than a quarter.", "No total e here reaches 0.1 C/m², and two programs' values can differ by 0.02 C/m², so e and the figures that follow from it are rough.", "Those oversensitive figures came out as follows: the longitudinal k² 0.7%, the shear k² 1.1%, the largest longitudinal d 7.9 pC/N, a plate's largest g 211.1 mV m/N, the largest shear coefficient 13.0 pC/N, the hydrostatic coefficient 4.5 pC/N and the least principal strain coefficient −4.5 pC/N.", "The lowest vibration at Γ, at 34 cm⁻¹, is too near zero to tell whether the crystal would distort."]}, "run_times": {"this_property": ["r²SCAN DFPT Γ-point phonons, permittivity and Born charges with their ground state (80 atoms, 15 k-points, further k-points of its own for the field's response): 6.6 min on 16 vCPUs (Intel Xeon).", "r²SCAN single point with Berry-phase polarisation, 9 runs (80 atoms, 32 k-points): 8 to 51 s each on 16 vCPUs, summing to 3.1 min.", "Together these used 2.6 vCPU-hours."]}}